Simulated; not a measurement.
{"formula": "Sc8Ge3SbTe4", "space_group": "R-3m", "property": "electric field gradients and quadrupole couplings", "method": {"name": "r²SCAN", "program": "dft", "known_error": "In our tests on 74 crystals, 83 quadrupole couplings of various elements lay typically 10% from the measured ones, and within 25% four times in five, though small ones can be far off."}, "notes": ["Spin–orbit coupling is left out, which can move the gradients at and beside Sb and Te. In our tests it moved some heavy elements' by next to nothing, and Bi's in Bi₂Se₃ by over half."], "caution": "Some of these results are doubtful; see the notes after them.", "structure": {"cell": {"a": 8.112, "c": 20.165}, "sites": [["Sc", "6c", 0, 0, 0.2391], ["Sc", "18h", 0.16, 0.84, 0.0928], ["Ge", "9d", 0.5, 0, 0.5], ["Sb", "3b", 0, 0, 0.5], ["Te", "3a", 0, 0, 0], ["Te", "9e", 0.5, 0, 0]], "relaxed_in": "r²SCAN", "starting_structure": "a calculated one from the Alexandria database"}, "values": {"sites": null}, "ground_state": {"method": "r²SCAN", "program": "dft", "energy_above_hull_meV_per_atom": 13, "magnetic_order": "none"}, "notes_on_the_results": {"notes": ["The gradients are for atoms at rest. Vzz is the tensor's principal value of largest size, in 10²¹ V/m², and η its asymmetry. C_Q is the size of eQVzz/h, for ¹²¹Sb, which has spin 5/2 and Q = −543 mb (Stone, IAEA, INDC(NDS)-0833, 2021). A site's number counts its element's sites in the structure's order. None is given as a value, since a gradient at Sb didn't settle.", "The gradient at Sb didn't settle, since its Vzz of about +0.15 changes by 0.04 on a coarser mesh of k-points.", "Vzz at other sites: Sc1 +0.17, Sc2 +0.44 (with η = 0.82, so of unsure sign), Ge +0.48, Te1 +2.74, Te2 −2.78.", "At another element's site that isn't called unsure, a coarser mesh of k-points may change the gradient by up to a quarter, or by 0.04 × 10²¹ V/m² where it is small."]}, "run_times": {"this_property": ["r²SCAN single point with electric field gradients, 2 runs (16 atoms): 10 s (6×6×6 k-mesh) and 13 s (8×8×8 k-mesh) on 16 vCPUs (AMD EPYC)."]}}